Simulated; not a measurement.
{"formula": "Sr3ZnO", "space_group": "Pm-3m", "property": "relaxed structure and formation energy", "method": {"name": "r²SCAN+rVV10", "program": "dft", "known_error": "On compounds with a large volume per atom in our tests, it missed measured formation enthalpies by 0.06 eV per atom and volumes by 1.7% on average. Its competing phases and elements may have used one too. Put on one zero, their energies agreed within 0.13 meV per atom in nine of ten, but about one magnetic run in fifty ended in another state."}, "notes": ["A learned potential took the relaxation's first steps, and DFT finished it. No distortion of lower symmetry was looked for, except any that an order of spins or orbitals brings, so the crystal may be unstable against one.", "The hull is built from a list of measured and predicted phases of these elements, in the same method. Most of those were relaxed by a learned potential and then loosely by DFT, which in a few left the potential's cell as it was.", "The states at the Fermi level are averaged over about 0.1 eV.", "Our list of phases has no other structure of this formula, so none was compared."], "caution": "Some of these results are doubtful; see the notes after them.", "structure": {"cell": {"a": 5.134}, "sites": [["Sr", "3c", 0, 0.5, 0.5], ["Zn", "1a", 0, 0, 0], ["O", "1b", 0.5, 0.5, 0.5]], "relaxed_in": "r²SCAN+rVV10", "before_relaxation": {"source": "a calculated one from the Alexandria database", "space_group": "Pm-3m", "cell": {"a": 5.199}, "sites": [["Sr", "3c", 0, 0.5, 0.5], ["Zn", "1a", 0, 0, 0], ["O", "1b", 0.5, 0.5, 0.5]]}}, "values": {"formation_energy_eV_per_atom": -1.22, "energy_above_hull_meV_per_atom": 70, "cohesive_energy_eV_per_atom": 3.29, "band_gap_eV": 0.0, "states_at_fermi_level_per_eV_per_atom": 0.75, "unenhanced_sommerfeld_coefficient_mJ_per_K2_per_mol_of_atoms": 1.77, "density_g_per_cm3": 4.23, "volume_Å3_per_atom": 27.06, "magnetic_order": "antiferromagnetic", "kind_of_order_is_decided_in_this_method": true, "net_moment_μB_per_formula_unit": 0.0, "dimensions_of_bonding": 3, "is_polar": false, "nearest_neighbours_Å": {"Sr–O": 2.57, "Sr–Zn": 3.63}, "neighbours": {"Sr": "2 O at 2.57 Å (180° apart), 8 Sr at 3.63 Å and 4 Zn at 3.63 Å", "Zn": "12 Sr at 3.63 Å [cuboctahedron]", "O": "6 Sr at 2.57 Å [OSr₆ octahedron]"}, "lowest_mixture_of_other_formulas": [{"formula": "SrO", "space_group": "Fm-3m", "share_of_atoms": 0.4, "formation_energy_eV_per_atom": -3.043, "structure_is_from": "the Materials Project"}, {"formula": "SrZn", "space_group": "Pnma", "share_of_atoms": 0.4, "formation_energy_eV_per_atom": -0.184, "structure_is_from": "the Materials Project"}, {"formula": "Sr", "share_of_atoms": 0.2}], "energy_above_that_mixture_meV_per_atom": 70}, "notes_on_the_results": {"notes": ["The formation energy is relative to fcc Sr (ferromagnetic in r²SCAN+rVV10, unlike the real metal; the moments lower it by about 8 meV per atom), hcp Zn and O₂ molecules.", "Only some starts reach its moments, and DFT often gives such a metal moments that the real one lacks, so this one's may not be real."]}, "run_times": {"relaxation_and_ground_state": ["The learned potential PET-MAD, first guess at the structure, which DFT may not use (5 atoms): 11 s on 4 vCPUs (AMD EPYC).", "r²SCAN+rVV10 single point, 8 runs: from 5 s (5 atoms, 256 k-points, spin-polarised, light settings) to 43 s (10 atoms, 432 k-points, spin-polarised) on 4 vCPUs, summing to 1.9 min.", "r²SCAN+rVV10 relaxation, 7 runs: from 6 s (5 atoms, 250 k-points, 4 steps) to 1.9 min (10 atoms, 432 k-points, spin-polarised, 10 steps) on 4 vCPUs, summing to 5.3 min.", "r²SCAN+rVV10 relaxation (10 atoms, 150 k-points, spin-polarised, 8 steps): 2.0 min on 16 vCPUs (AMD EPYC).", "r²SCAN+rVV10 single point, 3 runs (10 atoms, 384 k-points, spin-polarised): 30 to 45 s each on 16 vCPUs (AMD EPYC), summing to 1.8 min.", "r²SCAN+rVV10 single point with band energies (10 atoms, 432 k-points, bands at 108 k-points, spin-polarised): 47 s on 4 vCPUs (AMD EPYC 9R45).", "Together these used 94 vCPU-minutes."]}}